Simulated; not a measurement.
{"conductor": "TiN (rock salt)", "space_group": "Fm-3m (225)", "shape": "a free-standing (110) film", "atoms_in_the_bare_cut's_repeat": "Ti20N20", "nominal_thickness_nm_at_r²SCAN's_lattice": 2.99, "series": ["The (110) films of TiN (rock salt)", "Conductors' bare films of about 3 nm in thickness"], "about": "The ballistic conductance counts the channels that are open along the current, with the atoms at rest. It's the most that this perfect periodic structure could pass, with ideal contacts, and isn't a resistivity: a real line conducts far less once it's longer than a mean free path, and roughness can scatter its surface's states most.", "method": "Plane-wave PAW DFT in VASP, in r²SCAN, PBEsol and RPBE, at 450 eV, with the datasets N and Ti_pv, about 15 Å of vacuum and no dipole correction. The structure is r²SCAN's, and in PBEsol and RPBE it's scaled evenly to that method's own bulk volume, without being relaxed again. The self-consistent run, which gives the work function, has a Gaussian smearing of 0.06 eV, and k-points that span 60 Å or more. In its fixed potential we took the bands and their slopes at 165 k-points in r²SCAN. Our own script then continued each level linearly across its cell of that mesh, found the chemical potential at 300 K, and averaged the number of open channels over the electrons' energies. The bulk's values are calculated likewise, along the same direction. The nominal thickness is that of a layer that holds the conductor's atoms at the bulk's mean volume for an atom. The excess energy is at 0 K, over as much of the bulk crystal as its atoms make. 1 fΩ m² is 10⁻¹⁵ Ω m², and one quantum is 77.5 µS.", "structure_found_by": "It's a flat cut through the crystal. It keeps r²SCAN's bulk lattice along its plane, in the shortest repeat. PBEsol relaxed all its atoms, both as cut and from a shaken start with no symmetry. The shaken one ended no lower, to within 11 meV, so r²SCAN then relaxed the other. Longer repeats and other packings weren't searched, so it needn't be the lowest form, and a real film might reconstruct or break up. r²SCAN's relaxation has 0.1 eV of smearing, and k-points that span 40 Å or more. With those it also tried a start with parallel moments and one with mixed signs. No moment of 0.1 μB stayed that lowers the cell by 3 meV, so the final runs start with no spin.", "tests": "Our sums gave free electrons' exact conductance within 1% in one, two and three dimensions, but they can miscount at a node or a small gap, usually upwards, unless the mesh there is very fine. Several metals' bulk conductances are within about 1% of those that a second code, our DFT code, gave by another method, and CoSi's and CuAl2's within 3%. A finer mesh moved most tested bulks' by at most about 1%. In seven films, of Cu, Ru, Mo, NiAl, MoP, CoSi and NbAs, a cutoff of 600 eV, 5 Å more vacuum, denser k-points or a finer mesh for the bands moved r²SCAN's conductance by at most 1.1%, its excess energy by 0.4% and its work function by 0.03 eV (0.7%). ", "lab_check": "The conductance hasn't been checked against measurements. The work functions missed our check, on 24 clean faces of ten elements, in films of 1.5 nm or more, against Derry, Kern and Worth's recommended values (as arXiv:1902.07811 quotes them). On average r²SCAN's were 0.28 eV (5.9%) off, PBEsol's 0.20 eV (4.2%) and RPBE's 0.41 eV (8.7%), mostly too low, where our mark was 5%. Their changes between faces were 38 to 43% off, against a mark of 35%, though about 89% had the right sign.", "results": {"r²SCAN": {"ballistic_conductance_along": {"[1-10]": {"in_quanta_of_2e2_over_h_per_nm_of_width": 31.2, "per_area_of_the_cross_section_per_fOhm_m2": 0.808, "the_bulk's_per_fOhm_m2": 1.26, "over_the_bulk's": 0.643, "quanta_with_the_chemical_potential_shifted_by_eV": {"-0.2": 31.5, "-0.1": 30.6, "+0.1": 32.8, "+0.2": 33.2}, "conductivity_over_the_bulk's_if_all_states_had_one_lifetime": 0.458}, "[001]": {"in_quanta_of_2e2_over_h_per_nm_of_width": 39.0, "per_area_of_the_cross_section_per_fOhm_m2": 1.01, "the_bulk's_per_fOhm_m2": 1.13, "over_the_bulk's": 0.896, "quanta_with_the_chemical_potential_shifted_by_eV": {"-0.2": 36.1, "-0.1": 38.0, "+0.1": 40.5, "+0.2": 41.7}, "conductivity_over_the_bulk's_if_all_states_had_one_lifetime": 0.8}}, "density_of_states_at_the_chemical_potential_per_eV_and_atom_of_the_conductor": 0.412, "the_bulk's_density_of_states": 0.409, "work_function_eV": 3.0, "excess_energy_eV_per_atom": 0.117, "excess_energy_per_nominal_surface_J_m2": 2.95}, "PBEsol": {"lengths_scaled_by": 0.9933, "ballistic_conductance_along": {"[1-10]": {"in_quanta_of_2e2_over_h_per_nm_of_width": 32.9, "per_area_of_the_cross_section_per_fOhm_m2": 0.858, "the_bulk's_per_fOhm_m2": 1.27, "over_the_bulk's": 0.677, "quanta_with_the_chemical_potential_shifted_by_eV": {"-0.2": 32.4, "-0.1": 32.2, "+0.1": 33.0, "+0.2": 34.2}, "conductivity_over_the_bulk's_if_all_states_had_one_lifetime": 0.484}, "[001]": {"in_quanta_of_2e2_over_h_per_nm_of_width": 39.2, "per_area_of_the_cross_section_per_fOhm_m2": 1.02, "the_bulk's_per_fOhm_m2": 1.13, "over_the_bulk's": 0.9, "quanta_with_the_chemical_potential_shifted_by_eV": {"-0.2": 36.0, "-0.1": 38.2, "+0.1": 40.8, "+0.2": 41.8}, "conductivity_over_the_bulk's_if_all_states_had_one_lifetime": 0.798}}, "density_of_states_at_the_chemical_potential_per_eV_and_atom_of_the_conductor": 0.417, "the_bulk's_density_of_states": 0.404, "work_function_eV": 3.16, "excess_energy_eV_per_atom": 0.117, "excess_energy_per_nominal_surface_J_m2": 2.99}, "RPBE": {"lengths_scaled_by": 1.0095, "ballistic_conductance_along": {"[1-10]": {"in_quanta_of_2e2_over_h_per_nm_of_width": 31.3, "per_area_of_the_cross_section_per_fOhm_m2": 0.802, "the_bulk's_per_fOhm_m2": 1.23, "over_the_bulk's": 0.652, "quanta_with_the_chemical_potential_shifted_by_eV": {"-0.2": 31.0, "-0.1": 30.6, "+0.1": 32.7, "+0.2": 32.9}, "conductivity_over_the_bulk's_if_all_states_had_one_lifetime": 0.461}, "[001]": {"in_quanta_of_2e2_over_h_per_nm_of_width": 38.6, "per_area_of_the_cross_section_per_fOhm_m2": 0.989, "the_bulk's_per_fOhm_m2": 1.1, "over_the_bulk's": 0.9, "quanta_with_the_chemical_potential_shifted_by_eV": {"-0.2": 35.2, "-0.1": 37.5, "+0.1": 40.1, "+0.2": 41.2}, "conductivity_over_the_bulk's_if_all_states_had_one_lifetime": 0.799}}, "density_of_states_at_the_chemical_potential_per_eV_and_atom_of_the_conductor": 0.451, "the_bulk's_density_of_states": 0.44, "work_function_eV": 2.95, "excess_energy_eV_per_atom": 0.095, "excess_energy_per_nominal_surface_J_m2": 2.36}}, "agreement_on_the_conductance_per_area": {"[1-10]": {"range_across_methods_as_percent_of_their_mean": 7, "it_is": "below the bulk's in every method"}, "[001]": {"range_across_methods_as_percent_of_their_mean": 3, "it_is": "below the bulk's in every method"}}, "inside_the_film": {"about": "In r²SCAN. The shares of the conductance along [1-10] weigh each state by its projections on the atoms' spheres, which favour d orbitals.", "layers": 20, "spacings_of_the_top_layers_in_the_bulk_and_here_A": [[1.497, 1.336], [1.497, 1.558], [1.497, 1.513]], "percent_of_the_conductance_by_layer_from_the_top": [["TiN", 7.5], ["TiN", 4.0], ["TiN", 3.6], ["TiN", 5.0], ["TiN", 4.9], ["TiN", 4.7], ["TiN", 5.2], ["TiN", 5.0], ["TiN", 4.8], ["TiN", 5.2], ["TiN", 5.2], ["TiN", 4.8], ["TiN", 5.0], ["TiN", 5.2], ["TiN", 4.7], ["TiN", 4.9], ["TiN", 5.0], ["TiN", 3.6], ["TiN", 4.0], ["TiN", 7.5]], "surface_states": {"about": "States with over three quarters of their weight within 5 Å of the outermost atoms. We haven't tested which of them are topological.", "percent_of_the_conductance": 8, "percent_of_the_atoms_that_lie_there": 40}}, "structure_in_r²SCAN": {"repeat_A": [[2.9943, 0.0, 0.0], [0.0, 4.2346, 0.0]], "currents'_directions": {"[1-10]": [1.0, 0.0, 0.0], "[001]": [0.0, 1.0, 0.0]}, "atoms_A": [["N", 1.497, 0.0, 7.489], ["Ti", 1.497, 2.117, 7.626], ["N", 0.0, 2.117, 8.935], ["Ti", 0.0, 0.0, 8.852], ["N", 1.497, 0.0, 10.464], ["Ti", 1.497, 2.117, 10.44], ["N", 0.0, 2.117, 11.952], ["Ti", 0.0, 0.0, 11.979], ["N", 1.497, 0.0, 13.452], ["Ti", 1.497, 2.117, 13.466], ["N", 0.0, 2.117, 14.955], ["Ti", 0.0, 0.0, 14.934], ["N", 1.497, 0.0, 16.454], ["Ti", 1.497, 2.117, 16.463], ["N", 0.0, 2.117, 17.956], ["Ti", 0.0, 0.0, 17.962], ["N", 1.497, 0.0, 19.453], ["Ti", 1.497, 2.117, 19.447], ["N", 0.0, 2.117, 20.948], ["Ti", 0.0, 0.0, 20.948], ["N", 1.497, 0.0, 22.452], ["Ti", 1.497, 2.117, 22.452], ["N", 0.0, 2.117, 23.947], ["Ti", 0.0, 0.0, 23.953], ["N", 1.497, 0.0, 25.444], ["Ti", 1.497, 2.117, 25.438], ["N", 0.0, 2.117, 26.946], ["Ti", 0.0, 0.0, 26.937], ["N", 1.497, 0.0, 28.445], ["Ti", 1.497, 2.117, 28.466], ["N", 0.0, 2.117, 29.948], ["Ti", 0.0, 0.0, 29.934], ["N", 1.497, 0.0, 31.448], ["Ti", 1.497, 2.117, 31.421], ["N", 0.0, 2.117, 32.936], ["Ti", 0.0, 0.0, 32.96], ["N", 1.497, 0.0, 34.465], ["Ti", 1.497, 2.117, 34.548], ["N", 0.0, 2.117, 35.911], ["Ti", 0.0, 0.0, 35.774]]}, "run_times": ["r²SCAN relaxation of a bulk crystal, in VASP, 2 runs (2 atoms): 19 to 41 s each on 16 vCPUs (AMD EPYC).", "r²SCAN bands of a bulk crystal, in VASP (2 atoms): 343 s on 16 vCPUs (Intel Xeon).", "PBEsol relaxation of a bulk crystal, in VASP, 2 runs (2 atoms): 12 to 13 s each on 16 vCPUs (AMD EPYC, Intel Xeon).", "PBEsol bands of a bulk crystal, in VASP (2 atoms): 87 s on 16 vCPUs (Intel Xeon).", "RPBE relaxation of a bulk crystal, in VASP, 2 runs (2 atoms): 11 to 15 s each on 16 vCPUs (AMD EPYC, Intel Xeon).", "RPBE bands of a bulk crystal, in VASP (2 atoms): 105 s on 16 vCPUs (Intel Xeon).", "PBEsol relaxation of a film, in VASP, 2 runs (40 atoms): 2,823 to 6,008 s each on 32 vCPUs (AMD EPYC).", "r²SCAN relaxation of a film, in VASP (40 atoms): 12,446 s on 32 vCPUs (AMD EPYC).", "r²SCAN single point of a film, in VASP, 2 runs (40 atoms): 3,579 to 5,232 s each on 32 vCPUs (AMD EPYC).", "r²SCAN bands of a film, in VASP (40 atoms): 6,899 s on 32 vCPUs (Intel Xeon).", "r²SCAN single point of a bulk crystal, in VASP (2 atoms): 114 s on 16 vCPUs (AMD EPYC).", "PBEsol bands of a film, in VASP (40 atoms): 2,321 s on 32 vCPUs (AMD EPYC).", "PBEsol single point of a bulk crystal, in VASP (2 atoms): 30 s on 16 vCPUs (AMD EPYC).", "RPBE bands of a film, in VASP (40 atoms): 5,645 s on 32 vCPUs (AMD EPYC).", "RPBE single point of a bulk crystal, in VASP (2 atoms): 55 s on 16 vCPUs (AMD EPYC)."]}